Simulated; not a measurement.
{"formula": "NaSi2N3", "space_group": "Cmc2_1", "property": "spin–orbit splittings at the band edges", "method": {"name": "r²SCAN with spin–orbit coupling", "program": "dft", "known_error": "In our tests on 11 semiconductors with no atom heavier than tellurium, r²SCAN's split-off energies were typically 5% under the measured ones (in Carrier and Wei, arXiv:cond-mat/0403409), while its gaps are usually too narrow, and its spin splittings have had only one test against measurement (Sakano et al., arXiv:1205.3005)."}, "notes": ["The bands, and so the gap, were made self-consistent with spin–orbit coupling, with no atom moved.", "Coordinates of k are in the reciprocal axes of the conventional cell.", "The remaining notes are on the crystal's structure and ground state.", "The gap in r²SCAN is typically 20 to 30% too narrow, by our tests."], "structure": {"cell": {"a": 9.453, "b": 5.489, "c": 4.875}, "sites": [["Na", "4a", 0, 0.1638, 0], ["Si", "8b", 0.1708, 0.3462, 0.4728], ["N", "4a", 0, 0.2735, 0.5152], ["N", "8b", 0.2192, 0.3747, 0.1253]], "relaxed_in": "r²SCAN", "starting_structure": "a calculated one from the Materials Project"}, "values": {"r²SCAN_gap_without_the_coupling_eV": 4.94, "r²SCAN_gap_with_the_coupling_eV": 4.94, "valence_top_at": "near k = (0, 0, 0.25)", "conduction_bottom_at": "Γ", "valence_spin_splitting_meV": 0, "conduction_spin_splitting_meV": 0, "conduction_spin_splitting_coefficient_α_eV_Å": "under 0.05"}, "ground_state": {"method": "r²SCAN", "program": "dft", "energy_above_hull_meV_per_atom": 0, "magnetic_order": "none"}, "notes_on_the_results": {"notes": ["Without the coupling, neither edge is a threefold level that lies clear of the other bands, so no split-off energy is given.", "Spins at the valence edge: the band's two branches lie within 1 meV of each other. The edge is a valley away from the k-points at which time reversal makes them meet, so it has no linear coefficient.", "Spins at the conduction edge: the band's two branches lie within 1 meV of each other. Near Γ they have no splitting that is linear in k, or one with a coefficient under 0.05 eV Å."]}, "run_times": {"this_property": ["r²SCAN+SOC single point with band energies (12 atoms, 72 k-points, with a search for the band edges over many further k-points): 15 s on 16 vCPUs (AMD EPYC)."]}}